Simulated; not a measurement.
{"formula": "Li6Zr6HCl18", "space_group": "P1", "property": "vacancy", "of": {"defect": "Cl vacancy", "site": ["Cl", "1a", 0.0349, 0.7494, 0.8838], "charge": 0}, "method": {"name": "r²SCAN supercell, relaxed in a fixed cell", "program": "dft", "known_error": "In 25 pure metals the vacancy's energy was 0.3 eV from the measured one on average and up to 1.1 eV off, and five vacancies other than O's in compounds with a gap were 0.2 to 1.1 eV too low; no alloy or metallic compound was checked, and of magnetic compounds only two oxides, whose O vacancies were 0.3 and 0.9 eV too high."}, "notes": ["It is in a ferromagnetic supercell of 62 atoms that repeats every 11.0 Å.", "In the compound the chemical potential of Cl is at most its element's, and wherever it is lower, the vacancy costs less by as much.", "Only the neutral defect was calculated, though in a crystal with a gap a charged one may cost less.", "An element's sites are numbered in the order in which the structure lists them.", "The remaining notes are on the crystal's structure and ground state.", "r²SCAN can choose the wrong magnetic order, or give one to a crystal that really has none."], "caution": "The crystal's structure or ground state is in some doubt; see the notes after the results.", "values": {"formation_energy_with_its_atom_put_in_its_element_eV": 3.49, "the_same_with_no_atom_moved_eV": 4.28, "element_as": "Cl₂ molecules", "change_of_net_moment_muB": -1.0}, "structure": {"cell": {"a": 8.899, "b": 9.686, "c": 9.702, "alpha": 110.86, "beta": 107.85, "gamma": 107.77}, "sites": [["Li", "1a", 0, 0, 0], ["Li", "1a", 0.0671, 0.5179, 0.693], ["Li", "1a", 0.2531, 0.372, 0.4439], ["Li", "1a", 0.3321, 0.8987, 0.1466], ["Li", "1a", 0.4472, 0.822, 0.5247], ["Li", "1a", 0.8816, 0.0698, 0.626], ["Zr", "1a", 0.4097, 0.3533, 0.8415], ["Zr", "1a", 0.504, 0.3111, 0.1606], ["Zr", "1a", 0.641, 0.6765, 0.2137], ["Zr", "1a", 0.688, 0.2208, 0.9347], ["Zr", "1a", 0.8284, 0.5843, 0.9829], ["Zr", "1a", 0.9142, 0.5366, 0.2982], ["H", "1a", 0.6702, 0.4378, 0.0778], ["Cl", "1a", 0.0349, 0.7494, 0.8838], ["Cl", "1a", 0.1045, 0.2546, 0.5785], ["Cl", "1a", 0.136, 0.7068, 0.2302], ["Cl", "1a", 0.1928, 0.1841, 0.9122], ["Cl", "1a", 0.2226, 0.635, 0.5644], ["Cl", "1a", 0.2945, 0.1443, 0.2615], ["Cl", "1a", 0.3541, 0.6056, 0.9695], ["Cl", "1a", 0.4063, 0.0852, 0.6575], ["Cl", "1a", 0.4552, 0.5494, 0.3347], ["Cl", "1a", 0.5064, 0.0332, 0.0178], ["Cl", "1a", 0.5617, 0.5028, 0.7143], ["Cl", "1a", 0.5986, 0.9395, 0.3773], ["Cl", "1a", 0.7314, 0.9541, 0.7703], ["Cl", "1a", 0.7666, 0.3929, 0.4319], ["Cl", "1a", 0.8192, 0.8592, 0.1245], ["Cl", "1a", 0.8765, 0.3454, 0.8122], ["Cl", "1a", 0.9206, 0.8065, 0.4879], ["Cl", "1a", 0.9765, 0.2883, 0.1739]], "relaxed_in": "r²SCAN", "starting_structure": "a calculated one from the Materials Project"}, "ground_state": {"method": "r²SCAN", "program": "dft", "energy_above_hull_meV_per_atom": 8, "magnetic_order": "ferromagnetic", "kind_of_order_is_decided_in_this_method": false}, "notes_on_the_results": {"notes": ["Of the sites that DFT relaxed, the cheapest is Cl1.", "Relaxing moves the nearest atoms: 3 Li by 0.46 Å outwards on average; 1 Zr by 0.09 Å outwards. The only distance that shortens by 0.4 Å or more, to under 3.6 Å, is Cl–Li, from 2.81 to 2.39 Å.", "The crystal's gap in r²SCAN is 0.46 eV, and the vacancy leaves 6.0 electrons in it, about 0.2 eV above the valence band.", "A learned potential (PET-OMat) gave DFT its first guesses, and found no other low minimum by pushing the atoms around this vacancy. From the undistorted crystal, DFT reached the same energy. Also relaxed: Cl13, 0.01 eV higher (its largest move is Li's 0.57 Å, its shortest new contact is Cl–Li at 2.40 Å and its highest filled level lies about 0.2 eV above the valence band); Cl5, 0.01 eV higher (its largest move is Li's 0.59 Å, its shortest new contact is Cl–Li at 2.39 Å and its highest filled level lies about 0.2 eV above the valence band); Cl2, 0.01 eV higher (its largest move is Li's 0.49 Å, its shortest new contact is Cl–Li at 2.39 Å and its highest filled level lies about 0.2 eV above the valence band); Cl12, 0.01 eV higher; Cl6, 0.02 eV higher; Cl4, 0.46 eV higher; Cl9, 0.46 eV higher; Cl3, 0.47 eV higher; Cl17, 0.47 eV higher; Cl7, 0.47 eV higher; Cl11, 0.47 eV higher; Cl16, 0.47 eV higher; and 5 more.", "The remaining notes are on the crystal's structure and ground state.", "The crystal's relaxation began in space group R-3 with 31 atoms in the primitive cell, and didn't keep that symmetry.", "In r²SCAN, a gap as narrow as this crystal's is often half the real one, or less."]}, "run_times": {"this_property": ["The learned potential PET-OMat, relaxations of a supercell with a vacancy (61 atoms, 18 defect positions): 2.0 min on 16 vCPUs (Intel Xeon).", "r²SCAN relaxation in a fixed cell, 33 runs (8 k-points, spin-polarised): from 56 s (61 atoms, 5 steps) to 2.8 min (61 atoms, 11 steps) on 16 vCPUs, summing to 53 min.", "r²SCAN single point, 50 runs (spin-polarised): from 23 s (31 atoms, 16 k-points) to 2.5 min (61 atoms, 36 k-points) on 16 vCPUs, summing to 46 min.", "Together these used 27 vCPU-hours.", "Its runs, timed or not, include those on the perfect crystal, but not any shared ones behind its element's energy."]}}